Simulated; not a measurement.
{"formula": "Sr3MoO6", "space_group": "P1", "property": "electric field gradients and quadrupole couplings", "method": {"name": "r²SCAN", "program": "dft", "known_error": "In our tests on 74 crystals, 83 quadrupole couplings of various elements lay typically 10% from the measured ones, and within 25% four times in five, though small ones can be far off."}, "notes": ["The gradients are for atoms at rest. Vzz is the tensor's principal value of largest size. A coupling is the size of eQVzz/h, for the isotope's tabulated quadrupole moment Q (Stone, IAEA, INDC(NDS)-0833, 2021). A site's number counts its element's sites in the structure's order.", "The remaining notes are on the crystal's structure and ground state.", "The gap in r²SCAN is typically 20 to 30% too narrow, by our tests."], "caution": "Some of these results are doubtful; see the notes after them.", "structure": {"cell": {"a": 10.092, "b": 10.104, "c": 10.14, "alpha": 80.57, "beta": 71.43, "gamma": 60.53}, "sites": [["Sr", "1a", 0, 0, 0], ["Sr", "1a", 0.0134, 0.078, 0.6509], ["Sr", "1a", 0.0452, 0.3883, 0.6895], ["Sr", "1a", 0.1023, 0.7273, 0.4807], ["Sr", "1a", 0.1827, 0.0418, 0.2581], ["Sr", "1a", 0.3065, 0.3403, 0.9826], ["Sr", "1a", 0.3205, 0.6699, 0.1056], ["Sr", "1a", 0.3454, 0.7412, 0.7225], ["Sr", "1a", 0.4223, 0.045, 0.4938], ["Sr", "1a", 0.437, 0.4018, 0.604], ["Sr", "1a", 0.5529, 0.3268, 0.2232], ["Sr", "1a", 0.5949, 0.9639, 0.1206], ["Sr", "1a", 0.6321, 0.7104, 0.9087], ["Sr", "1a", 0.7012, 0.0088, 0.7043], ["Sr", "1a", 0.7302, 0.6817, 0.5554], ["Sr", "1a", 0.8141, 0.3414, 0.4299], ["Sr", "1a", 0.8986, 0.3876, 0.0583], ["Sr", "1a", 0.9283, 0.688, 0.2121], ["Mo", "1a", 0.0023, 0.6915, 0.8527], ["Mo", "1a", 0.1774, 0.3593, 0.342], ["Mo", "1a", 0.3407, 0.041, 0.8456], ["Mo", "1a", 0.5012, 0.693, 0.3498], ["Mo", "1a", 0.6673, 0.3584, 0.856], ["Mo", "1a", 0.8419, 0.0249, 0.3414], ["O", "1a", 0.0121, 0.5463, 0.4327], ["O", "1a", 0.0485, 0.3806, 0.2269], ["O", "1a", 0.0594, 0.8607, 0.2405], ["O", "1a", 0.074, 0.4765, 0.8828], ["O", "1a", 0.08, 0.2455, 0.4724], ["O", "1a", 0.1064, 0.7032, 0.9746], ["O", "1a", 0.1827, 0.155, 0.9936], ["O", "1a", 0.1859, 0.6327, 0.693], ["O", "1a", 0.2191, 0.0685, 0.7256], ["O", "1a", 0.2706, 0.4579, 0.1992], ["O", "1a", 0.2891, 0.3403, 0.4696], ["O", "1a", 0.3103, 0.8547, 0.472], ["O", "1a", 0.3171, 0.8637, 0.9295], ["O", "1a", 0.3512, 0.1651, 0.2607], ["O", "1a", 0.3896, 0.195, 0.7428], ["O", "1a", 0.3872, 0.5871, 0.3521], ["O", "1a", 0.4465, 0.8023, 0.1862], ["O", "1a", 0.4565, 0.4838, 0.8423], ["O", "1a", 0.5087, 0.9925, 0.9217], ["O", "1a", 0.5223, 0.8833, 0.6982], ["O", "1a", 0.5544, 0.5842, 0.5242], ["O", "1a", 0.6065, 0.2251, 0.9815], ["O", "1a", 0.6175, 0.802, 0.347], ["O", "1a", 0.616, 0.4784, 0.0183], ["O", "1a", 0.6489, 0.1888, 0.434], ["O", "1a", 0.6898, 0.5295, 0.2605], ["O", "1a", 0.7192, 0.2532, 0.6901], ["O", "1a", 0.7415, 0.4992, 0.7439], ["O", "1a", 0.7758, -0.0024, 0.1997], ["O", "1a", 0.8043, 0.8816, 0.4608], ["O", "1a", 0.8222, 0.7178, 0.0103], ["O", "1a", 0.881, 0.7071, 0.73], ["O", "1a", 0.8867, 0.2436, 0.8678], ["O", "1a", 0.8933, 0.1761, 0.2202], ["O", "1a", 0.9396, 0.9054, 0.8135], ["O", "1a", 0.9563, 0.0318, 0.4573]], "relaxed_in": "r²SCAN", "starting_structure": "a guess, made by putting other elements into another crystal's structure, and relaxing or resizing it with learned potentials"}, "values": {"sites": {"Sr1": {"Vzz_1e21_V_per_m2": -4.17, "asymmetry": 0.54, "isotope": "87Sr", "quadrupole_coupling_size_MHz": 30.7, "highest_NQR_line_MHz": 5.0}, "Sr2": {"Vzz_1e21_V_per_m2": 10.4, "asymmetry": 0.24, "isotope": "87Sr", "quadrupole_coupling_size_MHz": 76.9, "highest_NQR_line_MHz": 12.8}, "Sr3": {"Vzz_1e21_V_per_m2": 5.45, "asymmetry": 0.98, "isotope": "87Sr", "quadrupole_coupling_size_MHz": 40.2, "highest_NQR_line_MHz": 6.15}, "Sr4": {"Vzz_1e21_V_per_m2": -6.23, "asymmetry": 0.92, "isotope": "87Sr", "quadrupole_coupling_size_MHz": 46.0, "highest_NQR_line_MHz": 7.11}, "Sr5": {"Vzz_1e21_V_per_m2": -4.86, "asymmetry": 0.49, "isotope": "87Sr", "quadrupole_coupling_size_MHz": 35.8, "highest_NQR_line_MHz": 5.85}, "Sr6": {"Vzz_1e21_V_per_m2": -6.68, "asymmetry": 0.58, "isotope": "87Sr", "quadrupole_coupling_size_MHz": 49.3, "highest_NQR_line_MHz": 7.98}, "Sr7": {"Vzz_1e21_V_per_m2": -6.1, "asymmetry": 0.76, "isotope": "87Sr", "quadrupole_coupling_size_MHz": 45.0, "highest_NQR_line_MHz": 7.13}, "Sr8": {"Vzz_1e21_V_per_m2": 9.5, "asymmetry": 0.89, "isotope": "87Sr", "quadrupole_coupling_size_MHz": 70.0, "highest_NQR_line_MHz": 10.9}, "Sr9": {"Vzz_1e21_V_per_m2": 8.29, "asymmetry": 0.3, "isotope": "87Sr", "quadrupole_coupling_size_MHz": 61.1, "highest_NQR_line_MHz": 10.1}, "Sr10": {"Vzz_1e21_V_per_m2": -6.69, "asymmetry": 0.55, "isotope": "87Sr", "quadrupole_coupling_size_MHz": 49.4, "highest_NQR_line_MHz": 8.02}, "Sr11": {"Vzz_1e21_V_per_m2": -6.31, "asymmetry": 0.73, "isotope": "87Sr", "quadrupole_coupling_size_MHz": 46.6, "highest_NQR_line_MHz": 7.42}, "Sr12": {"Vzz_1e21_V_per_m2": -6.49, "asymmetry": 0.65, "isotope": "87Sr", "quadrupole_coupling_size_MHz": 47.9, "highest_NQR_line_MHz": 7.69}, "Sr13": {"Vzz_1e21_V_per_m2": -5.84, "asymmetry": 0.47, "isotope": "87Sr", "quadrupole_coupling_size_MHz": 43.1, "highest_NQR_line_MHz": 7.05}, "Sr14": {"Vzz_1e21_V_per_m2": -3.87, "asymmetry": 0.59, "isotope": "87Sr", "quadrupole_coupling_size_MHz": 28.6, "highest_NQR_line_MHz": 4.63}, "Sr15": {"Vzz_1e21_V_per_m2": 6.73, "asymmetry": 0.74, "isotope": "87Sr", "quadrupole_coupling_size_MHz": 49.6, "highest_NQR_line_MHz": 7.9}, "Sr16": {"Vzz_1e21_V_per_m2": 7.82, "asymmetry": 0.64, "isotope": "87Sr", "quadrupole_coupling_size_MHz": 57.7, "highest_NQR_line_MHz": 9.28}, "Sr17": {"Vzz_1e21_V_per_m2": -6.33, "asymmetry": 0.31, "isotope": "87Sr", "quadrupole_coupling_size_MHz": 46.7, "highest_NQR_line_MHz": 7.72}, "Sr18": {"Vzz_1e21_V_per_m2": -4.31, "asymmetry": 0.18, "isotope": "87Sr", "quadrupole_coupling_size_MHz": 31.8, "highest_NQR_line_MHz": 5.29}, "Mo1": {"Vzz_1e21_V_per_m2": 2.55, "asymmetry": 0.35, "isotope": "95Mo", "quadrupole_coupling_size_MHz": 1.36, "highest_NQR_line_MHz": 0.398}, "Mo2": {"Vzz_1e21_V_per_m2": -4.31, "asymmetry": 0.63, "isotope": "95Mo", "quadrupole_coupling_size_MHz": 2.29, "highest_NQR_line_MHz": 0.644}, "Mo3": {"Vzz_1e21_V_per_m2": 4.91, "asymmetry": 0.57, "isotope": "95Mo", "quadrupole_coupling_size_MHz": 2.61, "highest_NQR_line_MHz": 0.742}, "Mo4": {"Vzz_1e21_V_per_m2": 3.59, "asymmetry": 0.49, "isotope": "95Mo", "quadrupole_coupling_size_MHz": 1.91, "highest_NQR_line_MHz": 0.55}, "Mo5": {"Vzz_1e21_V_per_m2": 4.12, "asymmetry": 0.76, "isotope": "95Mo", "quadrupole_coupling_size_MHz": 2.19, "highest_NQR_line_MHz": 0.604}, "Mo6": {"Vzz_1e21_V_per_m2": 8.08, "asymmetry": 0.52, "isotope": "95Mo", "quadrupole_coupling_size_MHz": 4.3, "highest_NQR_line_MHz": 1.23}, "O1": {"Vzz_1e21_V_per_m2": -1.53, "asymmetry": 0.7, "Vzz_axis": "at 89° to its shortest bond (to Mo)", "isotope": "17O", "quadrupole_coupling_size_MHz": 0.945, "highest_NQR_line_MHz": 0.263}, "O2": {"Vzz_1e21_V_per_m2": -1.73, "asymmetry": 0.87, "Vzz_axis": "at 58° to its shortest bond (to Mo)", "isotope": "17O", "quadrupole_coupling_size_MHz": 1.07, "highest_NQR_line_MHz": 0.29}, "O3": {"Vzz_1e21_V_per_m2": -2.84, "asymmetry": 0.63, "Vzz_axis": "at 87° to its shortest bond (to Mo)", "isotope": "17O", "quadrupole_coupling_size_MHz": 1.76, "highest_NQR_line_MHz": 0.495}, "O4": {"Vzz_1e21_V_per_m2": -2.69, "asymmetry": 0.19, "Vzz_axis": "at 82° to its shortest bond (to Mo)", "isotope": "17O", "quadrupole_coupling_size_MHz": 1.66, "highest_NQR_line_MHz": 0.496}, "O5": {"Vzz_1e21_V_per_m2": 1.74, "asymmetry": 0.73, "Vzz_axis": "at 51° to its shortest bond (to Mo)", "isotope": "17O", "quadrupole_coupling_size_MHz": 1.08, "highest_NQR_line_MHz": 0.297}, "O6": {"Vzz_1e21_V_per_m2": -1.14, "asymmetry": 0.24, "Vzz_axis": "at 50° to its shortest bond (to Mo)", "isotope": "17O", "quadrupole_coupling_size_MHz": 0.705, "highest_NQR_line_MHz": 0.209}, "O7": {"Vzz_1e21_V_per_m2": -1.4, "asymmetry": 0.68, "Vzz_axis": "at 27° to its shortest bond (to Mo)", "isotope": "17O", "quadrupole_coupling_size_MHz": 0.869, "highest_NQR_line_MHz": 0.242}, "O8": {"Vzz_1e21_V_per_m2": 1.78, "asymmetry": 0.83, "Vzz_axis": "towards a neighbouring Mo", "isotope": "17O", "quadrupole_coupling_size_MHz": 1.1, "highest_NQR_line_MHz": 0.3}, "O9": {"Vzz_1e21_V_per_m2": -1.8, "asymmetry": 0.59, "Vzz_axis": "at 55° to its shortest bond (to Mo)", "isotope": "17O", "quadrupole_coupling_size_MHz": 1.11, "highest_NQR_line_MHz": 0.315}, "O10": {"Vzz_1e21_V_per_m2": -1.18, "asymmetry": 0.44, "Vzz_axis": "at 73° to its shortest bond (to Mo)", "isotope": "17O", "quadrupole_coupling_size_MHz": 0.732, "highest_NQR_line_MHz": 0.212}, "O11": {"Vzz_1e21_V_per_m2": 1.47, "asymmetry": 0.24, "Vzz_axis": "at 71° to its shortest bond (to Mo)", "isotope": "17O", "quadrupole_coupling_size_MHz": 0.909, "highest_NQR_line_MHz": 0.27}, "O12": {"Vzz_1e21_V_per_m2": 1.17, "asymmetry": 0.82, "Vzz_axis": "at 30° to its shortest bond (to Mo)", "isotope": "17O", "quadrupole_coupling_size_MHz": 0.721, "highest_NQR_line_MHz": 0.197}, "O13": {"Vzz_1e21_V_per_m2": -2.37, "asymmetry": 0.23, "Vzz_axis": "at 83° to its shortest bond (to Mo)", "isotope": "17O", "quadrupole_coupling_size_MHz": 1.47, "highest_NQR_line_MHz": 0.435}, "O14": {"Vzz_1e21_V_per_m2": -0.95, "asymmetry": 0.28, "Vzz_axis": "at 89° to its shortest bond (to Mo)", "isotope": "17O", "quadrupole_coupling_size_MHz": 0.59, "highest_NQR_line_MHz": 0.174}, "O15": {"Vzz_1e21_V_per_m2": 2.7, "asymmetry": 0.77, "Vzz_axis": "at 64° to its shortest bond (to Mo)", "isotope": "17O", "quadrupole_coupling_size_MHz": 1.67, "highest_NQR_line_MHz": 0.459}, "O16": {"Vzz_1e21_V_per_m2": 1.19, "asymmetry": 0.65, "Vzz_axis": "at 90° to its shortest bond (to Mo)", "isotope": "17O", "quadrupole_coupling_size_MHz": 0.738, "highest_NQR_line_MHz": 0.207}, "O17": {"Vzz_1e21_V_per_m2": 0.82, "asymmetry": 0.74, "Vzz_axis": "at 51° to its shortest bond (to Mo)", "isotope": "17O", "quadrupole_coupling_size_MHz": 0.511, "highest_NQR_line_MHz": 0.141}, "O18": {"Vzz_1e21_V_per_m2": 1.26, "asymmetry": 0.4, "Vzz_axis": "at 61° to its shortest bond (to Mo)", "isotope": "17O", "quadrupole_coupling_size_MHz": 0.782, "highest_NQR_line_MHz": 0.228}, "O19": {"Vzz_1e21_V_per_m2": -1.75, "asymmetry": 1.0, "isotope": "17O", "quadrupole_coupling_size_MHz": 1.08, "highest_NQR_line_MHz": 0.286}, "O20": {"Vzz_1e21_V_per_m2": 2.04, "asymmetry": 0.77, "Vzz_axis": "towards a neighbouring Mo", "isotope": "17O", "quadrupole_coupling_size_MHz": 1.26, "highest_NQR_line_MHz": 0.347}, "O21": {"Vzz_1e21_V_per_m2": -1.83, "asymmetry": 0.71, "Vzz_axis": "at 78° to its shortest bond (to Mo)", "isotope": "17O", "quadrupole_coupling_size_MHz": 1.13, "highest_NQR_line_MHz": 0.314}, "O22": {"Vzz_1e21_V_per_m2": -1.23, "asymmetry": 0.63, "Vzz_axis": "at 40° to its shortest bond (to Mo)", "isotope": "17O", "quadrupole_coupling_size_MHz": 0.759, "highest_NQR_line_MHz": 0.213}, "O23": {"Vzz_1e21_V_per_m2": -0.72, "asymmetry": 0.66, "Vzz_axis": "at 66° to its shortest bond (to Mo)", "isotope": "17O", "quadrupole_coupling_size_MHz": 0.446, "highest_NQR_line_MHz": 0.125}, "O24": {"Vzz_1e21_V_per_m2": 1.48, "asymmetry": 0.84, "Vzz_axis": "towards a neighbouring Mo", "isotope": "17O", "quadrupole_coupling_size_MHz": 0.918, "highest_NQR_line_MHz": 0.249}, "O25": {"Vzz_1e21_V_per_m2": -1.23, "asymmetry": 0.85, "Vzz_axis": "at 89° to its shortest bond (to Mo)", "isotope": "17O", "quadrupole_coupling_size_MHz": 0.763, "highest_NQR_line_MHz": 0.207}, "O26": {"Vzz_1e21_V_per_m2": -1.26, "asymmetry": 0.42, "Vzz_axis": "at 55° to its shortest bond (to Mo)", "isotope": "17O", "quadrupole_coupling_size_MHz": 0.782, "highest_NQR_line_MHz": 0.227}, "O27": {"Vzz_1e21_V_per_m2": 0.84, "asymmetry": 0.73, "Vzz_axis": "at 31° to its shortest bond (to Mo)", "isotope": "17O", "quadrupole_coupling_size_MHz": 0.519, "highest_NQR_line_MHz": 0.144}, "O28": {"Vzz_1e21_V_per_m2": 1.66, "asymmetry": 0.75, "Vzz_axis": "at 42° to its shortest bond (to Mo)", "isotope": "17O", "quadrupole_coupling_size_MHz": 1.03, "highest_NQR_line_MHz": 0.284}, "O29": {"Vzz_1e21_V_per_m2": 1.78, "asymmetry": 0.84, "Vzz_axis": "at 65° to its shortest bond (to Mo)", "isotope": "17O", "quadrupole_coupling_size_MHz": 1.1, "highest_NQR_line_MHz": 0.299}, "O30": {"Vzz_1e21_V_per_m2": -1.95, "asymmetry": 0.94, "Vzz_axis": "towards a neighbouring Mo", "isotope": "17O", "quadrupole_coupling_size_MHz": 1.21, "highest_NQR_line_MHz": 0.323}, "O31": {"Vzz_1e21_V_per_m2": 1.21, "asymmetry": 0.6, "Vzz_axis": "at 30° to its shortest bond (to Mo)", "isotope": "17O", "quadrupole_coupling_size_MHz": 0.749, "highest_NQR_line_MHz": 0.212}, "O32": {"Vzz_1e21_V_per_m2": 1.1, "asymmetry": 0.47, "Vzz_axis": "at 44° to its shortest bond (to Mo)", "isotope": "17O", "quadrupole_coupling_size_MHz": 0.682, "highest_NQR_line_MHz": 0.197}, "O33": {"Vzz_1e21_V_per_m2": -1.64, "asymmetry": 0.58, "Vzz_axis": "at 87° to its shortest bond (to Mo)", "isotope": "17O", "quadrupole_coupling_size_MHz": 1.02, "highest_NQR_line_MHz": 0.288}, "O34": {"Vzz_1e21_V_per_m2": -1.0, "asymmetry": 0.96, "Vzz_axis": "at 51° to its shortest bond (to Mo)", "isotope": "17O", "quadrupole_coupling_size_MHz": 0.617, "highest_NQR_line_MHz": 0.164}, "O35": {"Vzz_1e21_V_per_m2": 2.16, "asymmetry": 0.62, "Vzz_axis": "at 76° to its shortest bond (to Mo)", "isotope": "17O", "quadrupole_coupling_size_MHz": 1.34, "highest_NQR_line_MHz": 0.378}, "O36": {"Vzz_1e21_V_per_m2": -1.7, "asymmetry": 1.0, "isotope": "17O", "quadrupole_coupling_size_MHz": 1.05, "highest_NQR_line_MHz": 0.279}}}, "ground_state": {"method": "r²SCAN", "program": "dft", "energy_above_hull_meV_per_atom": 0, "magnetic_order": "none"}, "notes_on_the_results": {"notes": ["By Löwdin's projections, O15's p orbital along the axis of Vzz holds 1.59 electrons, and the two across it 1.66 each on average; O3's p orbital along the axis of Vzz holds 1.70 electrons, and the two across it 1.64 each on average; O4's p orbital along the axis of Vzz holds 1.68 electrons, and the two across it 1.62 each on average. These counts move charge from anions to cations, so they compare only between sites with like neighbours, and to about 0.03 electron. In our tests an imbalance of under 0.2 electron followed the gradient poorly.", "Where the asymmetry is near 1, Vzz's sign and axis say little."]}, "run_times": {"this_property": ["r²SCAN single point with electric field gradients (60 atoms, 4×4×4 k-mesh): 2.9 min on 16 vCPUs (Intel Xeon).", "r²SCAN single point (60 atoms, 4×4×4 k-mesh): 4.8 min on 16 vCPUs (Intel Xeon).", "Together these used 2.0 vCPU-hours."]}}